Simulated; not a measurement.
{"formula": "MgMn3O(PO4)3", "space_group": "P2_1/m", "property": "magnetic ground state among collinear orders", "method": {"name": "r²SCAN+U (U = 1.7 eV on Mn)", "program": "dft", "known_error": "On oxides and halides with a U in our tests, it told rightly whether a magnet has a net moment or is an antiferromagnet in 158 of 184, missed measured ordered moments by 0.3 μB on average, and gave an order to 10 of 11 that really have none. Its competing phases and elements may have used any of our builds. Put on one zero, their energies agreed within 0.13 meV per atom in nine of ten, but about one magnetic run in fifty ended in another state."}, "notes": ["The moments are spins alone, and a site's is that within a sphere whose radius is about 0.4 of its atom's shortest bond.", "A label such as Mn1 counts that element's sites, in the structure's order.", "In our tests on oxides, the gap in r²SCAN with a U missed measured ones by 0.5 eV on average, and was about as often too wide as too narrow."], "caution": "Some of these results are doubtful; see the notes after them.", "structure": {"cell": {"a": 7.398, "b": 6.215, "c": 9.906, "beta": 102.83}, "sites": [["Mg", "2e", 0.2531, 0.25, 0.8244], ["Mn", "2a", 0, 0, 0], ["Mn", "2e", 0.2955, 0.25, 0.2627], ["Mn", "2e", 0.7694, 0.25, 0.3874], ["P", "2e", 0.2331, 0.25, 0.5249], ["P", "2e", 0.6568, 0.25, 0.0717], ["P", "2e", 0.785, 0.25, 0.7189], ["O", "2e", 0.0689, 0.25, 0.4005], ["O", "2e", 0.1174, 0.25, 0.0929], ["O", "2e", 0.4053, 0.25, 0.4613], ["O", "2e", 0.4976, 0.25, -0.0493], ["O", "2e", 0.5932, 0.25, 0.2115], ["O", "2e", 0.8404, 0.25, 0.5799], ["O", "2e", 0.9695, 0.25, 0.8311], ["O", "4f", 0.2161, 0.5494, 0.9222], ["O", "4f", 0.2367, 0.0611, 0.6297], ["O", "4f", 0.3255, 0.5518, 0.2586]], "relaxed_in": "r²SCAN+U (U = 1.7 eV on Mn)", "starting_structure": "a calculated one from the Materials Project"}, "values": {"magnetic_order": "antiferromagnetic", "kind_of_order_is_decided_in_this_method": true, "net_moment_μB_per_formula_unit": 0.0, "site_moments_μB": {"Mn1": [3.35, -3.35], "Mn2": [3.29, -3.29], "Mn3": [3.3, -3.3], "O2": [0.04, -0.04], "O7": [0.07, -0.07]}, "list_of_orders": [{"order": "the ground state's order (spins opposed in all of the Mn1–Mn2 pairs at 3.38 Å, none of the Mn2–Mn3 pairs at 3.45 Å, all at 4.34 Å and all at 4.76 Å)", "energy_meV_per_magnetic_atom": -5.7}, {"order": "spins opposed in all of the Mn1–Mn2 pairs at 3.38 Å, none of the Mn2–Mn3 pairs at 3.45 Å, all at 4.34 Å and none at 4.76 Å", "energy_meV_per_magnetic_atom": -4.3}, {"order": "spins opposed in all of the Mn1–Mn2 pairs at 3.38 Å, all of the Mn2–Mn3 pairs at 3.45 Å, all at 4.34 Å and all at 4.76 Å", "energy_meV_per_magnetic_atom": -3.1}, {"order": "parallel spins", "energy_meV_per_magnetic_atom": 0}]}, "ground_state": {"method": "r²SCAN+U", "program": "dft", "energy_above_hull_meV_per_atom": 20}, "notes_on_the_results": {"notes": ["By their coarse meshes of k-points, the list's energies can be several meV off.", "The crystal's relaxation moved far from the starting structure.", "Spins are parallel out to 3.11 Å, and opposed in all of the Mn1–Mn2 pairs at 3.38 Å and in none of the Mn2–Mn3 pairs at 3.45 Å. The pairs that O bridges at over 140° are Mn–O–Mn at 4.34 Å (143°), all opposed.", "This is the lowest state found from 35 collinear starts. The list's distances and energies, per Mn, are from rougher runs with fewer k-points, on the structure relaxed from parallel spins. With the full k-points, and relaxed only where that promised a gain, this state lies 5.7 meV per Mn below parallel spins. Relaxing this order promised next to no gain, so its structure is the one to which the parallel start relaxed. The list leaves out further states, from −2.8 up.", "The electrons with a U may settle in several states, and this is the lowest that a search found in this cell."]}}